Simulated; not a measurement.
{"material": "amorphous Si₂₄Ta₁₉Al₆Te₅₁ oxide", "family": "optical oxide films and glasses", "design": {"base": "Te", "second": "Ta", "second_percent": 19, "third": "Si", "third_percent": 24, "fourth": "Al", "fourth_percent": 6}, "nominal_atomic_percent": {"Al": 1.96, "O": 67.37, "Si": 7.83, "Ta": 6.2, "Te": 16.64}, "method": "One cell of this glass, which learned potentials quenched from the melt and DFT then relaxed. One cell's values scatter about the glass's. Springs kept the hot anions from pairing. So fast a quench leaves more disorder than a real glass has, and the composition may really crystallise or unmix. VASP then calculated the cells in r²SCAN+rVV10 at one k-point, without spin. A cell counts as relaxed if no force is over 0.15 eV/Å. A learned potential proposes how the ions follow a strain or a field, and directions in which it slides are pinned. That can leave one cell's modulus a fifth too high. The moduli are Voigt's averages, an upper bound. Neighbours are counted within 1.32 times the cation's usual distance to its three nearest anions, and their means are over the cations. The mean bond length averages each kind of bond's median. The formation energy is from the elements' crystals and molecules, whose runs had their own cutoff and k-meshes, with no correction. The electrons' responses are plain r²SCAN's. The spectrum is of independent electrons on a finer mesh, with the empty bands raised by HSE06's shift. Tauc's line is fitted where α is 30,000 to 200,000 per cm, and no gap is given where it ends well below the cells' lowest transitions. The index is at 633 nm, from ε∞ in a finite field, with that spectrum's dispersion.", "check_against_measurements": {"summary": "Against measurements on dense films and bulk glasses of oxides and oxynitrides, this method's mean error, and its root-mean-square error in a change, were: density 1% low and 5% (45 cases); Young's modulus 18% low and 21% (29 cases); index 1% high and 3% (34 cases); dielectric constant κ 3% low and 37% (76 cases); Tauc gap 13% low and 23% (31 cases, and 1 with no value). Over amorphous materials of all sorts, they were 1% high and 2% for 50 bond lengths, and 1% high and 13% for 53 coordination numbers. No formation energy or thermal conductivity was compared.", "properties": {"density": {"bar": "met", "least_change_taken_as_resolved": "12%"}, "Young's modulus": {"bar": "missed, with an error in a change of 21% (23% among films), against a bar of 11% and 64% for predicting no change", "least_change_taken_as_resolved": "26%"}, "refractive index": {"bar": "missed, with an error in a change of 4.1% among films, against a bar of 3.5% and 19% for predicting no change", "least_change_taken_as_resolved": "7%"}, "dielectric constant κ": {"bar": "missed, with an error in a change of 37% (45% among films), against a bar of 15% and 90% for predicting no change", "least_change_taken_as_resolved": "57%"}, "Tauc gap": {"bar": "missed, with an error in a change of 23%, against a bar of 9% and 39% for predicting no change", "least_change_taken_as_resolved": "26%"}, "mean bond length": {"bar": "missed, with an error in a change of 2.7% among films, against a bar of 2% and 22% for predicting no change", "least_change_taken_as_resolved": "4%"}, "mean coordination number": {"bar": "missed, with an error in a change of 13% (15% among films), against a bar of 10% and 69% for predicting no change", "least_change_taken_as_resolved": "17%"}}}, "atoms_in_the_cell": {"Al": 2, "O": 68, "Si": 8, "Ta": 6, "Te": 17}, "density_g_per_cm3": 5.041, "youngs_modulus_gpa": 53.298, "mean_coordination": 4.242, "mean_bond_length_angstrom": 1.865, "formation_energy_ev_per_atom": -2.044, "static_dielectric_constant": 12.511, "refractive_index": 1.936, "tauc_gap_ev": 4.096, "bulk_modulus_gpa": 33.976, "shear_modulus_gpa": 21.516, "electronic_dielectric_constant": 3.593, "hse06_gap_between_levels_at_gamma_ev": 4.33, "failures": [], "structure_from_the_learned_potential": {"cubic_cell_side_angstrom": 11.368, "positions_angstrom": {"Al": [[6.777, 6.053, 9.398], [7.326, 8.132, 2.272]], "O": [[2.493, 5.62, 5.794], [9.326, 7.557, 6.171], [7.04, 0.605, 7.559], [9.588, 11.336, 2.85], [7.503, 9.766, 5.971], [6.775, 3.492, 1.092], [7.528, 6.193, 7.759], [6.626, 7.171, 5.124], [2.826, 3.695, 4.089], [4.802, 8.11, 0.217], [5.252, 2.98, 4.28], [0.29, 2.884, 11.217], [0.192, 4.098, 2.513], [9.779, 4.732, 0.604], [7.04, 9.288, 0.928], [7.517, 7.172, 10.498], [6.11, 0.329, 4.82], [6.084, 0.692, 0.062], [0.212, 4.555, 6.497], [8.886, 1.899, 0.988], [1.798, 0.877, 10.392], [10.098, 6.203, 8.336], [0.629, 0.524, 4.077], [0.677, 7.193, 6.57], [4.66, 5.619, 4.131], [7.2, 1.694, 2.986], [6.245, 9.718, 9.902], [8.466, 0.24, 9.83], [8.12, 9.13, 3.451], [2.133, 10.041, 5.299], [4.648, 1.301, 6.556], [2.127, 1.524, 6.01], [10.229, 3.99, 9.441], [8.676, 3.814, 2.879], [10.194, 9.348, 0.996], [2.681, 6.824, 10.623], [2.454, 5.244, 1.456], [10.85, 2.83, 4.79], [1.74, 10.005, 0.432], [1.826, 2.067, 2.403], [1.822, 5.604, 8.382], [7.489, 4.471, 9.501], [5.749, 7.491, 2.699], [3.713, 10.432, 2.864], [8.633, 0.876, 5.176], [4.88, 5.87, 6.791], [4.146, 8.175, 4.717], [11.32, 6.551, 2.203], [4.965, 3.182, 10.617], [5.056, 6.314, 9.392], [2.944, 7.646, 2.303], [10.222, 5.429, 4.296], [0.962, 9.212, 2.908], [4.591, 0.957, 9.151], [9.032, 4.278, 6.298], [10.957, 0.428, 0.375], [0.552, 5.464, 10.745], [3.742, 9.916, 9.98], [8.421, 6.741, 2.133], [5.765, 8.322, 7.546], [8.315, 8.767, 8.325], [10.44, 9.967, 5.324], [10.927, 1.223, 9.141], [8.608, 2.554, 8.093], [2.503, 11.217, 7.943], [4.226, 2.846, 1.713], [4.996, 5.302, 0.807], [0.636, 7.782, 9.336]], "Si": [[10.38, 4.279, 5.413], [10.869, 4.263, 10.884], [5.295, 7.146, 4.195], [1.366, 6.409, 9.757], [1.272, 5.702, 6.841], [0.244, 1.4, 10.598], [7.905, 2.744, 1.941], [5.216, 3.706, 0.765]], "Ta": [[8.895, 4.529, 8.237], [3.751, 6.722, 0.825], [8.903, 10.445, 4.508], [2.809, 9.179, 3.667], [7.543, 7.815, 6.65], [9.665, 5.442, 2.395]], "Te": [[4.065, 4.466, 5.522], [1.428, 5.497, 2.97], [7.044, 2.034, 4.86], [3.601, 2.076, 3.324], [10.621, 7.896, 7.668], [3.219, 1.598, 7.752], [8.003, 8.965, 10.24], [5.232, 10.014, 0.182], [0.016, 2.083, 3.037], [1.945, 10.365, 9.85], [5.845, 10.923, 6.59], [4.294, 7.228, 7.947], [0.904, 0.002, 5.87], [9.184, 0.771, 8.206], [6.127, 1.775, 9.9], [9.211, 11.279, 0.984], [0.556, 8.641, 1.148]]}}, "structure_relaxed_by_dft": {"cubic_cell_side_angstrom": 11.504, "positions_angstrom": {"Al": [[6.883, 6.116, 9.454], [7.49, 8.193, 2.319]], "O": [[2.553, 5.764, 5.855], [9.416, 7.661, 6.267], [7.092, 0.581, 7.665], [9.642, 0.024, 2.879], [7.6, 9.899, 6.035], [6.841, 3.572, 1.194], [7.629, 6.265, 7.817], [6.667, 7.306, 5.253], [2.914, 3.772, 4.179], [4.797, 8.203, 0.222], [5.319, 3.0, 4.382], [0.235, 2.892, 11.32], [0.23, 4.149, 2.535], [9.966, 4.816, 0.613], [7.187, 9.229, 0.888], [7.668, 7.212, 10.554], [6.211, 0.351, 4.9], [6.059, 0.677, 0.022], [0.288, 4.637, 6.517], [8.915, 1.912, 1.019], [1.734, 0.867, 10.529], [10.201, 6.211, 8.374], [0.564, 0.519, 4.113], [0.639, 7.286, 6.659], [4.763, 5.711, 4.236], [7.292, 1.778, 3.078], [6.325, 9.766, 10.092], [8.531, 0.267, 9.971], [8.193, 9.284, 3.472], [2.129, 10.11, 5.26], [4.72, 1.26, 6.651], [2.202, 1.384, 6.013], [10.278, 4.029, 9.573], [8.841, 3.863, 2.875], [10.308, 9.527, 1.073], [2.671, 6.919, 10.682], [2.445, 5.318, 1.403], [11.063, 2.88, 4.829], [1.69, 10.141, 0.436], [1.877, 2.14, 2.551], [1.851, 5.707, 8.432], [7.547, 4.511, 9.54], [5.919, 7.562, 2.769], [3.747, 10.509, 2.832], [8.704, 0.901, 5.223], [4.92, 5.934, 6.937], [4.196, 8.266, 4.693], [11.502, 6.605, 2.205], [5.054, 3.227, 10.829], [5.163, 6.434, 9.508], [3.004, 7.693, 2.278], [10.385, 5.461, 4.331], [1.001, 9.261, 2.886], [4.569, 1.122, 9.27], [9.233, 4.288, 6.371], [11.013, 0.46, 0.388], [0.594, 5.443, 10.785], [3.847, 10.238, 10.292], [8.612, 6.824, 2.2], [5.817, 8.414, 7.641], [8.329, 8.867, 8.439], [10.519, 10.109, 5.326], [10.995, 1.217, 9.261], [8.699, 2.562, 8.18], [2.576, 11.352, 8.112], [4.283, 2.975, 1.818], [5.02, 5.381, 0.82], [0.542, 7.795, 9.432]], "Si": [[10.572, 4.323, 5.466], [10.993, 4.296, 10.986], [5.393, 7.25, 4.247], [1.358, 6.459, 9.827], [1.308, 5.815, 6.887], [0.177, 1.395, 10.72], [7.991, 2.797, 2.0], [5.285, 3.784, 0.833]], "Ta": [[8.989, 4.542, 8.31], [3.742, 6.776, 0.761], [8.972, 10.597, 4.546], [2.852, 9.248, 3.637], [7.635, 7.938, 6.764], [9.84, 5.489, 2.425]], "Te": [[4.105, 4.588, 5.605], [1.457, 5.561, 2.944], [7.124, 2.06, 4.948], [3.7, 2.161, 3.416], [10.713, 7.924, 7.782], [3.257, 1.582, 7.778], [8.091, 9.021, 10.374], [5.352, 10.074, 0.247], [0.068, 2.128, 3.096], [2.041, 10.531, 10.015], [5.944, 11.049, 6.648], [4.375, 7.315, 8.066], [0.925, 11.437, 5.855], [9.241, 0.77, 8.346], [6.129, 1.809, 10.05], [9.288, 11.45, 1.025], [0.515, 8.78, 1.131]]}}, "run_times": ["melt and quench on the learned potential PET-MAD-S 1.6 (with VASP's single points, to correct its pressure), 6 runs (98 to 102 atoms): 6,123 to 10,176 s each on 4 vCPUs (AMD EPYC).", "r²SCAN+rVV10 relaxation in VASP, 6 runs (98 to 102 atoms): 331 to 1,507 s each on 16 vCPUs (AMD EPYC, Intel Xeon).", "r²SCAN response to a field in VASP, 4 runs (98 to 101 atoms): 1,233 to 1,684 s each on 16 vCPUs (AMD EPYC, Intel Xeon).", "r²SCAN+rVV10 force constants in VASP, 4 runs (98 to 101 atoms): 408 to 590 s each on 16 vCPUs (AMD EPYC, Intel Xeon).", "r²SCAN+rVV10 elastic constants in VASP, 6 runs (98 to 102 atoms): 682 to 1,332 s each on 16 vCPUs (AMD EPYC, Intel Xeon).", "HSE06 levels in VASP, 4 runs (98 to 101 atoms): 145 to 277 s each on 16 vCPUs (AMD EPYC, Intel Xeon).", "r²SCAN optical spectrum in VASP, 4 runs (98 to 101 atoms): 392 to 757 s each on 16 vCPUs (AMD EPYC, Intel Xeon)."]}